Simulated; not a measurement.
{"material": "amorphous Ho₂O₃ on InP", "family": "amorphous insulators on silicon, germanium and other cubic channels", "design": {"channel": "InP", "host": "Ho", "guest": null, "share": 0.4, "nitrogen": 0}, "what": "one periodic stack of amorphous Ho₂O₃ and InP(001), with two interfaces", "formula": "Ho54In48O93P40", "method": "A stack is periodic, with two abrupt interfaces on InP(001), and has no native oxide, interlayer, hydrogen or fixed charge. Both of the channel's faces end in In. The insulator has just enough extra anions to take the electrons of the faces' cut bonds. The insulator was melted and quenched between the faces by the learned potential PET-MAD, with every mass set to 25 u, under restraints that keep the channel whole, its back bonds free of anions, the anions apart and the film unpolarised. Then r²SCAN relaxed it for up to about eight steps at one k-point, with the channel's inner planes held, and lined up the two sides by the potentials at their atoms. The insulator's edges are medians over 6 cells of the glass alone, which PET-MAD quenched and r²SCAN relaxed. They are from PBE0 with 1/ε∞ of exact exchange, in one snapshot of PET-MAD's zero-point and 300 K vibrations. The channel's edges are HSE06's at r²SCAN's lattice, with the valence edge raised as spin–orbit coupling raises r²SCAN's. The code is our DFT code, but for the channel's lattice and spin–orbit shift and the glass's ε∞, which are VASP's.", "check_against_measurements": {"summary": "This method failed its check, against internal photoemission from one group on 12 channels and photoemission from seven groups on silicon. Between channels, a change in the insulator's conduction edge over the channel's valence edge was 0.68 eV off (root mean square), where 0.5 was allowed and predicting no change gives 0.70. A change of insulator was 0.69 eV off for electrons, against 0.64, and 0.87 for holes, against 0.92. Without silica, both were about twice as far off as predicting no change. Against internal photoemission, the conduction edges of insulators other than silica lay 0.5 eV too low on silicon, on average, and 0.5 eV too high on germanium. Barriers for holes were 0.7 eV too high on average, and Al₂O₃'s and HfO₂'s on silicon 0.9 to 2.3 eV too high. Nine of the alloy channels weren't compared, SiGe among them. The channel's gap, which the barrier for electrons subtracts, is unchecked, as are the density, the permittivity and the bonds.", "properties": {}}, "known_limit": "Where our DFT code holds a lanthanide's 4f shell in the core, it uses pslibrary's PAW files with an added f projector. That projector was set by agreement with VASP, so a repeat in VASP isn't wholly independent.", "caveats": ["The potential feels no long-range field, and it sets where the ions near the interface end up, and so the interface's dipole. Melting eight pairs again in r²SCAN moved their mean barriers by up to 0.7 eV, and the standard errors leave that out.", "A stack has a gap if r²SCAN gives it over 0.3 eV at its one k-point. The others are averaged in, and the mean is unsound if they are the majority.", "The learned potential treated Ho as Y. DFT has Ho with its 4f shell in the core, so the edges leave out any 4f levels.", "By our own rule, a cell is partly crystallised if its cations' strongest Bragg peak is over half a perfect crystal's. Glassy ones have 0.15 to 0.4 of it, and some lie between.", "The hybrid's gaps of these glasses can miss those of real films by about 2 eV either way. Silica's is 9.9 eV against a measured 8.9 (Afanas'ev and Stesmans, 2000)."], "this_stack": {"electron_barrier_ev": 2.366, "hole_barrier_ev": 1.549, "r2scan_gap_at_one_k_point_ev": 1.643}, "mean_of_all_stacks": {"electron_barrier_ev": 1.942, "hole_barrier_ev": 1.973, "percent_with_a_gap": 100.0}, "partly_crystallised": false, "strongest_bragg_peak_of_the_cations": 0.341, "mean_atom_of_the_channel_faces": {"bonds_to_insulator_anions": 2.062, "bonds_to_insulator_cations": 0.125, "bonds_along_the_face": 0.0, "share_with_under_four_bonds": 0.0}, "largest_force_left_ev_angstrom": 0.187, "quench_ps": 13.8, "structure_from_learned_potential": {"lattice_angstrom": [[11.81, 0.0, 0.0], [0.0, 11.81, 0.0], [0.0, 0.0, 32.858]], "sites_fractional": [["In", 0.0384, 0.0173, 0.4451], ["In", 0.2481, 0.2514, 0.4508], ["In", 0.9742, 0.4799, 0.4421], ["In", 0.233, 0.667, 0.4467], ["In", 0.5427, 0.0352, 0.4506], ["In", 0.7714, 0.2606, 0.446], ["In", 0.5289, 0.5193, 0.4671], ["In", 0.747, 0.7495, 0.4417], ["P", 0.1247, 0.37, 0.4028], ["P", 0.3856, 0.1315, 0.4088], ["P", 0.1447, 0.8565, 0.4091], ["P", 0.3932, 0.5982, 0.4065], ["P", 0.6273, 0.3868, 0.4105], ["P", 0.8868, 0.1192, 0.4042], ["P", 0.6221, 0.8844, 0.4021], ["P", 0.8723, 0.6257, 0.4007], ["In", 0.0012, 0.2484, 0.3578], ["In", 0.2591, 0.001, 0.3621], ["In", 0.0062, 0.7546, 0.3597], ["In", 0.2497, 0.4956, 0.3585], ["In", 0.5051, 0.2579, 0.3617], ["In", 0.7535, 0.0024, 0.3585], ["In", 0.4967, 0.7495, 0.3606], ["In", 0.7443, 0.4983, 0.3586], ["P", 0.125, 0.125, 0.3145], ["P", 0.375, 0.375, 0.3145], ["P", 0.125, 0.625, 0.3145], ["P", 0.375, 0.875, 0.3145], ["P", 0.625, 0.125, 0.3145], ["P", 0.875, 0.375, 0.3145], ["P", 0.625, 0.625, 0.3145], ["P", 0.875, 0.875, 0.3145], ["In", 0.0, 0.0, 0.2696], ["In", 0.25, 0.25, 0.2696], ["In", 0.0, 0.5, 0.2696], ["In", 0.25, 0.75, 0.2696], ["In", 0.5, 0.0, 0.2696], ["In", 0.75, 0.25, 0.2696], ["In", 0.5, 0.5, 0.2696], ["In", 0.75, 0.75, 0.2696], ["P", 0.125, 0.375, 0.2246], ["P", 0.375, 0.125, 0.2246], ["P", 0.125, 0.875, 0.2246], ["P", 0.375, 0.625, 0.2246], ["P", 0.625, 0.375, 0.2246], ["P", 0.875, 0.125, 0.2246], ["P", 0.625, 0.875, 0.2246], ["P", 0.875, 0.625, 0.2246], ["In", 0.0, 0.25, 0.1797], ["In", 0.25, 0.0, 0.1797], ["In", 0.0, 0.75, 0.1797], ["In", 0.25, 0.5, 0.1797], ["In", 0.5, 0.25, 0.1797], ["In", 0.75, 0.0, 0.1797], ["In", 0.5, 0.75, 0.1797], ["In", 0.75, 0.5, 0.1797], ["P", 0.125, 0.125, 0.1348], ["P", 0.375, 0.375, 0.1348], ["P", 0.125, 0.625, 0.1348], ["P", 0.375, 0.875, 0.1348], ["P", 0.625, 0.125, 0.1348], ["P", 0.875, 0.375, 0.1348], ["P", 0.625, 0.625, 0.1348], ["P", 0.875, 0.875, 0.1348], ["In", 0.9944, 0.0053, 0.0888], ["In", 0.2537, 0.2467, 0.0891], ["In", 0.007, 0.496, 0.0877], ["In", 0.2549, 0.7482, 0.0879], ["In", 0.4918, 0.0055, 0.0896], ["In", 0.7523, 0.2499, 0.0905], ["In", 0.4973, 0.5038, 0.0898], ["In", 0.7551, 0.748, 0.0895], ["P", 0.148, 0.3811, 0.0431], ["P", 0.3699, 0.1236, 0.0385], ["P", 0.1289, 0.8838, 0.0459], ["P", 0.3894, 0.6337, 0.0393], ["P", 0.6252, 0.3761, 0.0484], ["P", 0.8773, 0.1377, 0.0403], ["P", 0.6335, 0.8907, 0.049], ["P", 0.8818, 0.6254, 0.0415], ["In", 0.0219, 0.2603, 0.9984], ["In", 0.2234, 0.0145, 0.9934], ["In", 0.0292, 0.7451, 0.0009], ["In", 0.2801, 0.4974, 0.9917], ["In", 0.502, 0.2607, 0.9997], ["In", 0.7196, 0.0346, 0.0], ["In", 0.5329, 0.7625, 0.001], ["In", 0.7402, 0.5072, 0.0021], ["Ho", 0.8067, 0.5205, 0.7575], ["Ho", 0.5361, 0.6996, 0.7481], ["O", 0.6129, 0.6723, 0.4735], ["Ho", 0.3255, 0.9147, 0.7925], ["O", 0.6368, 0.1041, 0.8757], ["O", 0.7949, 0.0536, 0.5644], ["O", 0.334, 0.3971, 0.8342], ["O", 0.9319, 0.6514, 0.9008], ["Ho", 0.2971, 0.744, 0.6804], ["O", 0.4411, 0.3106, 0.6319], ["Ho", 0.1521, 0.0203, 0.7121], ["Ho", 0.1118, 0.7135, 0.7707], ["Ho", 0.8219, 0.4303, 0.6568], ["O", 0.8655, 0.1689, 0.9264], ["O", 0.7837, 0.5196, 0.5448], ["O", 0.0265, 0.446, 0.8732], ["O", 0.1806, 0.6384, 0.7145], ["O", 0.1732, 0.3244, 0.7584], ["O", 0.6893, 0.6285, 0.7176], ["O", 0.1506, 0.1239, 0.4742], ["Ho", 0.3149, 0.2265, 0.6742], ["Ho", 0.8331, 0.7317, 0.6879], ["Ho", 0.0812, 0.8428, 0.6175], ["Ho", 0.827, 0.0553, 0.7266], ["O", 0.0209, 0.4981, 0.5651], ["O", 0.5342, 0.9744, 0.5102], ["O", 0.8573, 0.9824, 0.8042], ["O", 0.7838, 0.8492, 0.4909], ["Ho", 0.0502, 0.7929, 0.8832], ["Ho", 0.997, 0.2701, 0.8957], ["O", 0.4161, 0.8494, 0.7319], ["Ho", 0.2672, 0.4863, 0.7338], ["Ho", 0.393, 0.9747, 0.5917], ["O", 0.7277, 0.8001, 0.5749], ["O", 0.8794, 0.3784, 0.7185], ["O", 0.6607, 0.1518, 0.4747], ["Ho", 0.6096, 0.7033, 0.8455], ["Ho", 0.3442, 0.3286, 0.9024], ["Ho", 0.596, 0.2542, 0.7393], ["Ho", 0.3476, 0.7956, 0.912], ["O", 0.1781, 0.5464, 0.7941], ["O", 0.6567, 0.8504, 0.6661], ["O", 0.5388, 0.3733, 0.8863], ["O", 0.6012, 0.1177, 0.6925], ["O", 0.6069, 0.1428, 0.9665], ["O", 0.7172, 0.5832, 0.6238], ["O", 0.2383, 0.0736, 0.8191], ["Ho", 0.5622, 0.5204, 0.9274], ["Ho", 0.899, 0.3674, 0.5502], ["Ho", 0.6341, 0.4625, 0.5741], ["Ho", 0.6358, 0.1116, 0.5411], ["Ho", 0.7022, 0.2538, 0.9133], ["Ho", 0.2376, 0.0651, 0.888], ["O", 0.8342, 0.8782, 0.7268], ["O", 0.6526, 0.6521, 0.973], ["O", 0.4915, 0.4846, 0.5265], ["O", 0.199, 0.6893, 0.8874], ["Ho", 0.7574, 0.9569, 0.6249], ["O", 0.8968, 0.8235, 0.6323], ["O", 0.1671, 0.8773, 0.673], ["Ho", 0.6116, 0.8057, 0.5218], ["Ho", 0.036, 0.031, 0.8102], ["O", 0.2635, 0.6558, 0.5136], ["O", 0.697, 0.6024, 0.8919], ["O", 0.0281, 0.2311, 0.5596], ["O", 0.264, 0.4631, 0.5792], ["O", 0.0027, 0.7903, 0.8203], ["O", 0.7176, 0.8426, 0.871], ["O", 0.5828, 0.0382, 0.6024], ["O", 0.0902, 0.1146, 0.968], ["O", 0.9251, 0.6718, 0.7454], ["Ho", 0.8664, 0.6459, 0.5865], ["O", 0.3858, 0.1486, 0.9168], ["Ho", 0.7803, 0.7582, 0.9267], ["O", 0.6466, 0.3579, 0.6784], ["O", 0.3884, 0.9313, 0.869], ["O", 0.0909, 0.586, 0.4711], ["O", 0.8901, 0.3604, 0.4788], ["O", 0.5678, 0.2721, 0.5633], ["Ho", 0.0836, 0.5366, 0.9267], ["O", 0.9231, 0.4388, 0.8008], ["O", 0.6805, 0.3862, 0.7805], ["O", 0.9717, 0.8247, 0.9473], ["Ho", 0.6877, 0.9933, 0.8264], ["O", 0.3762, 0.0634, 0.6487], ["O", 0.4124, 0.3462, 0.7191], ["O", 0.2365, 0.9287, 0.9387], ["O", 0.3168, 0.1388, 0.5626], ["O", 0.4895, 0.2375, 0.7934], ["O", 0.4283, 0.8303, 0.6409], ["O", 0.4912, 0.5602, 0.6135], ["O", 0.028, 0.0042, 0.5894], ["Ho", 0.0452, 0.2973, 0.7076], ["O", 0.4172, 0.6007, 0.7066], ["O", 0.7636, 0.6293, 0.8122], ["Ho", 0.383, 0.3139, 0.5622], ["Ho", 0.1437, 0.0911, 0.5428], ["Ho", 0.1097, 0.502, 0.6301], ["Ho", 0.0991, 0.3901, 0.8165], ["Ho", 0.8296, 0.2747, 0.805], ["O", 0.7212, 0.1437, 0.7725], ["O", 0.7664, 0.3303, 0.6006], ["O", 0.9854, 0.347, 0.6424], ["O", 0.4301, 0.3929, 0.9669], ["O", 0.7015, 0.4115, 0.9519], ["O", 0.9967, 0.2146, 0.8263], ["O", 0.456, 0.6501, 0.887], ["O", 0.141, 0.624, 0.9821], ["Ho", 0.495, 0.4602, 0.6715], ["Ho", 0.1672, 0.4829, 0.5242], ["O", 0.1509, 0.9111, 0.7668], ["O", 0.3107, 0.1061, 0.7312], ["O", 0.1263, 0.1632, 0.6668], ["O", 0.4889, 0.8566, 0.9503], ["O", 0.1821, 0.2448, 0.8839], ["Ho", 0.8389, 0.794, 0.7885], ["Ho", 0.8875, 0.9111, 0.541], ["O", 0.0078, 0.3759, 0.9521], ["O", 0.197, 0.4014, 0.6787], ["O", 0.2736, 0.3439, 0.5024], ["O", 0.4835, 0.7667, 0.5651], ["O", 0.2124, 0.6763, 0.6198], ["O", 0.8051, 0.3359, 0.8665], ["Ho", 0.8507, 0.5231, 0.8606], ["Ho", 0.6115, 0.2165, 0.6336], ["Ho", 0.5868, 0.7297, 0.6215], ["O", 0.0362, 0.9465, 0.5028], ["O", 0.0491, 0.9904, 0.88], ["Ho", 0.3549, 0.6335, 0.5766], ["O", 0.0011, 0.1136, 0.7403], ["Ho", 0.3147, 0.5973, 0.84], ["O", 0.2573, 0.4767, 0.9281], ["Ho", 0.1422, 0.8007, 0.5215], ["Ho", 0.9486, 0.0117, 0.9391], ["Ho", 0.313, 0.2179, 0.7845], ["O", 0.4946, 0.5896, 0.8026], ["Ho", 0.5262, 0.4016, 0.8213], ["O", 0.9423, 0.5855, 0.6455], ["Ho", 0.496, 0.9624, 0.6851], ["Ho", 0.979, 0.1642, 0.6211], ["O", 0.8362, 0.097, 0.6586], ["O", 0.6228, 0.832, 0.7925], ["Ho", 0.5178, 0.025, 0.9169], ["O", 0.0017, 0.7622, 0.5578], ["O", 0.7738, 0.9367, 0.9526], ["O", 0.286, 0.7476, 0.8044], ["O", 0.2275, 0.901, 0.564]]}, "structure_after_r2scan": {"lattice_angstrom": [[11.81, 0.0, 0.0], [0.0, 11.81, 0.0], [0.0, 0.0, 32.858]], "sites_fractional": [["In", 0.0339, 0.0141, 0.4472], ["In", 0.2389, 0.2511, 0.4532], ["In", 0.9713, 0.4829, 0.4421], ["In", 0.2306, 0.6678, 0.4502], ["In", 0.5452, 0.0416, 0.455], ["In", 0.7699, 0.26, 0.4472], ["In", 0.5301, 0.5164, 0.4686], ["In", 0.7403, 0.7507, 0.4454], ["P", 0.1213, 0.3707, 0.4033], ["P", 0.3842, 0.1336, 0.4117], ["P", 0.1426, 0.8563, 0.4105], ["P", 0.3901, 0.5988, 0.4086], ["P", 0.6273, 0.3859, 0.4108], ["P", 0.8839, 0.1179, 0.4054], ["P", 0.6182, 0.8873, 0.4046], ["P", 0.8668, 0.6298, 0.4021], ["In", 0.9991, 0.2465, 0.3583], ["In", 0.2587, 0.0001, 0.3636], ["In", 0.0051, 0.7543, 0.3606], ["In", 0.2498, 0.4961, 0.3595], ["In", 0.5036, 0.2563, 0.3626], ["In", 0.7508, 0.0, 0.3593], ["In", 0.4959, 0.7496, 0.362], ["In", 0.7441, 0.4983, 0.3591], ["P", 0.125, 0.125, 0.3145], ["P", 0.375, 0.375, 0.3145], ["P", 0.125, 0.625, 0.3145], ["P", 0.375, 0.875, 0.3145], ["P", 0.625, 0.125, 0.3145], ["P", 0.875, 0.375, 0.3145], ["P", 0.625, 0.625, 0.3145], ["P", 0.875, 0.875, 0.3145], ["In", 0.0, 0.0, 0.2696], ["In", 0.25, 0.25, 0.2696], ["In", 0.0, 0.5, 0.2696], ["In", 0.25, 0.75, 0.2696], ["In", 0.5, 0.0, 0.2696], ["In", 0.75, 0.25, 0.2696], ["In", 0.5, 0.5, 0.2696], ["In", 0.75, 0.75, 0.2696], ["P", 0.125, 0.375, 0.2246], ["P", 0.375, 0.125, 0.2246], ["P", 0.125, 0.875, 0.2246], ["P", 0.375, 0.625, 0.2246], ["P", 0.625, 0.375, 0.2246], ["P", 0.875, 0.125, 0.2246], ["P", 0.625, 0.875, 0.2246], ["P", 0.875, 0.625, 0.2246], ["In", 0.0, 0.25, 0.1797], ["In", 0.25, 0.0, 0.1797], ["In", 0.0, 0.75, 0.1797], ["In", 0.25, 0.5, 0.1797], ["In", 0.5, 0.25, 0.1797], ["In", 0.75, 0.0, 0.1797], ["In", 0.5, 0.75, 0.1797], ["In", 0.75, 0.5, 0.1797], ["P", 0.125, 0.125, 0.1348], ["P", 0.375, 0.375, 0.1348], ["P", 0.125, 0.625, 0.1348], ["P", 0.375, 0.875, 0.1348], ["P", 0.625, 0.125, 0.1348], ["P", 0.875, 0.375, 0.1348], ["P", 0.625, 0.625, 0.1348], ["P", 0.875, 0.875, 0.1348], ["In", 0.9916, 0.0071, 0.088], ["In", 0.2512, 0.2482, 0.0883], ["In", 0.0032, 0.4988, 0.0865], ["In", 0.2516, 0.7501, 0.0872], ["In", 0.4901, 0.0065, 0.0885], ["In", 0.7487, 0.2523, 0.0903], ["In", 0.4941, 0.5062, 0.0892], ["In", 0.7525, 0.7497, 0.0884], ["P", 0.1401, 0.3792, 0.0425], ["P", 0.3652, 0.1242, 0.0377], ["P", 0.1239, 0.8833, 0.0453], ["P", 0.3818, 0.6326, 0.0389], ["P", 0.6187, 0.3754, 0.0482], ["P", 0.8685, 0.137, 0.0405], ["P", 0.6296, 0.8903, 0.0476], ["P", 0.8739, 0.6242, 0.0398], ["In", 0.0097, 0.2582, 0.998], ["In", 0.2151, 0.0159, 0.9921], ["In", 0.0222, 0.7459, 0.9995], ["In", 0.2688, 0.4956, 0.9911], ["In", 0.4954, 0.2637, 0.9978], ["In", 0.7128, 0.0349, 0.9975], ["In", 0.5243, 0.7622, 0.0001], ["In", 0.7279, 0.505, 0.9999], ["Ho", 0.7835, 0.5174, 0.757], ["Ho", 0.5137, 0.6941, 0.7488], ["O", 0.6052, 0.6736, 0.477], ["Ho", 0.2942, 0.9163, 0.7872], ["O", 0.621, 0.0997, 0.8764], ["O", 0.7894, 0.0539, 0.5717], ["O", 0.3116, 0.397, 0.8344], ["O", 0.9151, 0.6472, 0.9023], ["Ho", 0.2749, 0.7432, 0.6819], ["O", 0.392, 0.3139, 0.6325], ["Ho", 0.1108, 0.0189, 0.7121], ["Ho", 0.0874, 0.7096, 0.7711], ["Ho", 0.796, 0.4214, 0.6549], ["O", 0.8522, 0.1658, 0.9263], ["O", 0.7678, 0.5212, 0.5457], ["O", 0.0105, 0.4458, 0.873], ["O", 0.1577, 0.6386, 0.7151], ["O", 0.1471, 0.3223, 0.7578], ["O", 0.6681, 0.6298, 0.7199], ["O", 0.1428, 0.1228, 0.4766], ["Ho", 0.2762, 0.2258, 0.6751], ["Ho", 0.8121, 0.7269, 0.6886], ["Ho", 0.0656, 0.8426, 0.6188], ["Ho", 0.7984, 0.0517, 0.7277], ["O", 0.0079, 0.5005, 0.5669], ["O", 0.5322, 0.9817, 0.5147], ["O", 0.8392, 0.9734, 0.8064], ["O", 0.7742, 0.8514, 0.4949], ["Ho", 0.0343, 0.7853, 0.8818], ["Ho", 0.9796, 0.2719, 0.8951], ["O", 0.3957, 0.8455, 0.7317], ["Ho", 0.2403, 0.484, 0.733], ["Ho", 0.3806, 0.9721, 0.5917], ["O", 0.7129, 0.7971, 0.5774], ["O", 0.8462, 0.3725, 0.7176], ["O", 0.662, 0.1579, 0.4808], ["Ho", 0.5933, 0.6983, 0.8457], ["Ho", 0.3238, 0.3267, 0.9009], ["Ho", 0.5819, 0.2503, 0.74], ["Ho", 0.3339, 0.7959, 0.9114], ["O", 0.1596, 0.5457, 0.7934], ["O", 0.6355, 0.842, 0.6669], ["O", 0.5189, 0.3729, 0.8843], ["O", 0.5942, 0.1008, 0.697], ["O", 0.5959, 0.1412, 0.9653], ["O", 0.6969, 0.5785, 0.6238], ["O", 0.2221, 0.0732, 0.8179], ["Ho", 0.5465, 0.5158, 0.9255], ["Ho", 0.8883, 0.3727, 0.5488], ["Ho", 0.6224, 0.4539, 0.5755], ["Ho", 0.6334, 0.1175, 0.5471], ["Ho", 0.6891, 0.2481, 0.9121], ["Ho", 0.2235, 0.0617, 0.8862], ["O", 0.8162, 0.8748, 0.7269], ["O", 0.6415, 0.6501, 0.9717], ["O", 0.4923, 0.4587, 0.5252], ["O", 0.1847, 0.687, 0.8877], ["Ho", 0.7413, 0.9534, 0.6285], ["O", 0.8813, 0.8212, 0.6338], ["O", 0.1525, 0.8801, 0.6739], ["Ho", 0.601, 0.8095, 0.524], ["Ho", 0.013, 0.0372, 0.8102], ["O", 0.2509, 0.6577, 0.5173], ["O", 0.6825, 0.5985, 0.8915], ["O", 0.0116, 0.2311, 0.5594], ["O", 0.2512, 0.4717, 0.5798], ["O", 0.9747, 0.765, 0.8214], ["O", 0.6973, 0.8374, 0.872], ["O", 0.5697, 0.0278, 0.6031], ["O", 0.0741, 0.1091, 0.9696], ["O", 0.9026, 0.6665, 0.7444], ["Ho", 0.8473, 0.6446, 0.5876], ["O", 0.3668, 0.1489, 0.9178], ["Ho", 0.7664, 0.7537, 0.9261], ["O", 0.6097, 0.3469, 0.6742], ["O", 0.3771, 0.9332, 0.8715], ["O", 0.0844, 0.5893, 0.4728], ["O", 0.8854, 0.3653, 0.4793], ["O", 0.5437, 0.2625, 0.5724], ["Ho", 0.0659, 0.5332, 0.9275], ["O", 0.9046, 0.4378, 0.7998], ["O", 0.6587, 0.3834, 0.7808], ["O", 0.9648, 0.8226, 0.9459], ["Ho", 0.6698, 0.9851, 0.828], ["O", 0.387, 0.079, 0.6492], ["O", 0.3784, 0.3377, 0.7185], ["O", 0.2234, 0.9302, 0.9379], ["O", 0.2999, 0.1361, 0.5657], ["O", 0.4655, 0.2386, 0.7904], ["O", 0.4062, 0.8292, 0.6407], ["O", 0.4695, 0.5598, 0.6138], ["O", 0.0192, 0.0047, 0.5908], ["Ho", 0.0141, 0.294, 0.7076], ["O", 0.3928, 0.5947, 0.7079], ["O", 0.7428, 0.6241, 0.812], ["Ho", 0.3638, 0.3164, 0.563], ["Ho", 0.128, 0.0947, 0.5444], ["Ho", 0.0836, 0.5017, 0.6314], ["Ho", 0.0795, 0.3912, 0.8157], ["Ho", 0.8111, 0.2754, 0.8051], ["O", 0.7017, 0.1433, 0.7756], ["O", 0.7616, 0.3308, 0.5953], ["O", 0.9608, 0.3424, 0.6436], ["O", 0.4189, 0.3956, 0.9661], ["O", 0.6808, 0.4044, 0.9515], ["O", 0.9774, 0.2161, 0.8273], ["O", 0.4391, 0.6482, 0.887], ["O", 0.1314, 0.6216, 0.9818], ["Ho", 0.4613, 0.4537, 0.6699], ["Ho", 0.1546, 0.4864, 0.5261], ["O", 0.1183, 0.9105, 0.7674], ["O", 0.2702, 0.0993, 0.7299], ["O", 0.0966, 0.1613, 0.6675], ["O", 0.4717, 0.8575, 0.951], ["O", 0.1624, 0.2382, 0.8863], ["Ho", 0.8171, 0.7875, 0.7874], ["Ho", 0.8765, 0.9117, 0.5446], ["O", 0.989, 0.3756, 0.9526], ["O", 0.1665, 0.3992, 0.6796], ["O", 0.2544, 0.3428, 0.5058], ["O", 0.4703, 0.7671, 0.5657], ["O", 0.1886, 0.6759, 0.624], ["O", 0.7909, 0.3363, 0.8668], ["Ho", 0.8354, 0.5236, 0.8596], ["Ho", 0.5391, 0.1946, 0.6376], ["Ho", 0.5703, 0.7238, 0.6206], ["O", 0.0237, 0.9483, 0.5058], ["O", 0.0361, 0.9834, 0.8779], ["Ho", 0.3303, 0.6457, 0.5812], ["O", 0.9698, 0.1169, 0.7433], ["Ho", 0.2958, 0.5999, 0.8388], ["O", 0.2358, 0.4666, 0.9289], ["Ho", 0.1254, 0.8, 0.5231], ["Ho", 0.9413, 0.0078, 0.9368], ["Ho", 0.2893, 0.2163, 0.7806], ["O", 0.472, 0.5885, 0.803], ["Ho", 0.5011, 0.3996, 0.82], ["O", 0.9165, 0.5782, 0.6463], ["Ho", 0.4841, 0.9493, 0.6856], ["Ho", 0.9488, 0.1622, 0.619], ["O", 0.8309, 0.083, 0.6624], ["O", 0.6074, 0.8255, 0.7931], ["Ho", 0.4975, 0.0251, 0.9166], ["O", 0.9864, 0.7623, 0.56], ["O", 0.7702, 0.932, 0.9525], ["O", 0.2599, 0.7517, 0.8048], ["O", 0.2164, 0.8881, 0.5673]]}, "definitions": "The barrier for holes is the channel's valence edge less the insulator's, and that for electrons is the insulator's conduction edge less the channel's. By our own rule, the glass's valence edge passes over one filled level for every 20 anions, which in oxides usually puts it 0.2 to 0.7 eV under the highest, and with nitrogen can put it further. Its conduction edge passes over up to as many empty levels that are spread over fewer than ten atoms.", "run_times": ["r²SCAN and HSE06 on the channel's crystal in our DFT code (8 atoms): 28 s on 16 vCPUs (AMD EPYC).", "melt, quench and vibrations of the glass with PET-MAD, 6 runs (95 atoms): 888 to 1,069 s each on 4 vCPUs (Intel Xeon).", "r²SCAN relaxation of the glass in our DFT code, 6 runs (95 atoms): 86 to 418 s each on 16 vCPUs (AMD EPYC).", "levels of the glass in our DFT code, once with HSE06 and twice with dielectric-dependent PBE0, 6 runs (95 atoms): 182 to 625 s each on 16 vCPUs (AMD EPYC, Intel Xeon).", "melt and quench of the insulator on the channel with PET-MAD, 10 runs (235 atoms): 545 to 1,820 s each on 16 vCPUs (AMD EPYC, Intel Xeon).", "r²SCAN relaxation of the stack in our DFT code, 10 runs (235 atoms): 311 to 745 s each on 16 vCPUs (AMD EPYC, Intel Xeon)."]}